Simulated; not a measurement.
{"formula": "Cu2Au7Al2", "space_group": "Immm", "property": "Mössbauer parameters", "of": {"nucleus": "197Au"}, "method": {"name": "r²SCAN", "program": "dft", "known_error": "Those of linear gold(I) were 11 to 38% too small, and those of square-planar gold(III) up to 1.9 mm/s off, most of all where the measured one is near zero."}, "notes": ["Spin–orbit coupling is left out, which can move the gradients at and beside Au. In our tests it moved some heavy elements' by next to nothing, and Bi's in Bi₂Se₃ by over half.", "Where the asymmetry is near 1, the signs and Vzz's axis say little."], "structure": {"cell": {"a": 4.111, "b": 8.703, "c": 10.028}, "sites": [["Cu", "4g", 0, 0.2181, 0], ["Au", "2b", 0, 0.5, 0.5], ["Au", "4j", 0.5, 0, 0.3568], ["Au", "8l", 0, 0.2255, 0.3457], ["Al", "4i", 0, 0, 0.1785]], "relaxed_in": "r²SCAN", "starting_structure": "a calculated one from the Alexandria database"}, "values": {"sites": {"Au1": {"isomer_shift_mm_per_s": null, "quadrupole_splitting_mm_per_s": 2.44, "Vzz_1e21_V_per_m2": 20.6, "asymmetry": 0.86, "Vzz_axis": "along c"}, "Au2": {"isomer_shift_mm_per_s": null, "quadrupole_splitting_mm_per_s": 1.7, "Vzz_1e21_V_per_m2": 15.0, "asymmetry": 0.66, "Vzz_axis": "along c (towards a neighbouring Au)"}, "Au3": {"isomer_shift_mm_per_s": null, "quadrupole_splitting_mm_per_s": 0.93, "Vzz_1e21_V_per_m2": 8.81, "asymmetry": 0.06, "Vzz_axis": "at 80° to its shortest bond (to Al)"}}}, "ground_state": {"method": "r²SCAN", "program": "dft", "energy_above_hull_meV_per_atom": 53, "magnetic_order": "none"}, "notes_on_the_results": {"notes": ["The parameters are for atoms at rest. Velocities are for the γ ray of 77.3 keV. The splitting has the sign of eQVzz, for the ground level's tabulated quadrupole moment Q of +547 mb (Stone, IAEA, INDC(NDS)-0833, 2021). A site's number counts its element's sites in the structure's order.", "At Au1 the isomer shift comes out as +2.29 mm/s.", "At Au2 the isomer shift comes out as +1.22 mm/s.", "At Au3 the isomer shift comes out as +1.02 mm/s.", "By Löwdin's projections in the DFT code, Au1's d orbitals hold 9.66 electrons, and dxy + dx²−y² − (dxz + dyz)/2 − dz² is 0.00, with z along the axis of Vzz; Au2's d orbitals hold 9.72 electrons, and dxy + dx²−y² − (dxz + dyz)/2 − dz² is −0.01, with z along the axis of Vzz; Au3's d orbitals hold 9.70 electrons, and dxy + dx²−y² − (dxz + dyz)/2 − dz² is −0.05, with z along the axis of Vzz. These counts move charge from anions to cations, so they compare only between sites with like neighbours, and to about 0.03 electron. A positive imbalance makes Vzz more positive, but uneven p orbitals, which aren't counted, often outweigh it.", "The isomer shift is against a source in Pt, from the density at the nucleus by a straight line that is fitted to the measured shifts of 12 sites. It misses those by nearly a fifth of their range, so the shift isn't given as a value."]}, "run_times": {"this_property": ["r²SCAN single point with electric field gradients (11 atoms, 1,152 k-points): 1.8 min on 4 vCPUs (Intel Xeon).", "r²SCAN single point with electric field gradients on a coarser k-mesh as a check (11 atoms, 576 k-points): 60 s on 4 vCPUs (Intel Xeon).", "r²SCAN single point (11 atoms, 576 k-points): 8 s on 16 vCPUs (AMD EPYC).", "Together these used 13 vCPU-minutes."]}}